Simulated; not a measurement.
{"property": "structure and energy of a dislocation's core", "host": "CdTe", "host_structure": "zinc-blende", "dislocation": "90° Shockley partial", "burgers_vector": "1/6⟨112⟩, 2.68 Å long", "line": "⟨110⟩", "glide_plane": "{111}", "form": "Te core: glide set, unreconstructed; Cd core: another bonding, which relaxed from the start 'glide set, with the double-period reconstruction', split or spread over 7 Å", "series": "The 90° Shockley partial by host and by form, and the dislocations of CdTe.", "cell": "A periodic cell of 288 atoms, 9.3 Å long along the line, has two straight dislocations of opposite sign, joined by a ribbon of intrinsic stacking fault. Each lies 21 Å from the nearest other, and the cell was strained to cancel its mean stress, except along the line. The two cores are chemically unlike, and can carry opposite charges, which shifts each one's electrostatic potential.", "method": "Plane-wave PAW DFT, at 0 K, with no vibrations or spin–orbit coupling. Every run has a cutoff of 330 eV (the middle of its fade, and below the program's default for many elements), with the DFT code's larger frozen core for Cd and Te, and Gaussian smearing of 0.01 eV. r²SCAN relaxed the structures, at its own lattice. The values in HSE06 and a dielectric-dependent r²SCAN hybrid (13.3% exact exchange, which is 1/ε∞ in r²SCAN) are single points on those. Each supercell's energy follows the DFT code's search for lower electronic states, magnetic ones included. Forces are under 0.005 eV/Å on a 1×1×2 k-mesh that is shifted by a quarter step. The final energies and bands are on Γ-centred meshes, of 1×1×6 in r²SCAN, and 1×1×4 in HSE06 and the dielectric-dependent r²SCAN hybrid.", "search": "Classical potentials, fitted to other crystals of this sort or to this one, relaxed 708 starts from elasticity, some after heating. DFT relaxed 3 of their low or well-known forms. The learned potential PET-MAD then relaxed 320 random leaps from the lowest, and DFT relaxed 4 of its other forms. Only neutral, stoichiometric cells of this period were tried.", "definition": "Energies are for each Å of one dislocation, as the mean of the two. The excess is over the same atoms in the perfect crystal, and depends on this cell. The core's energy is that less the array's anisotropic elastic energy and the fault's, such that a lone dipole of width d along x has 2 E_core + 2 K ln(d/b) + γd. So it depends on the choice of b as the core's radius. The excess volume is the cell's over the crystal's for the same atoms, at the crystal's length along the line. It includes the change that would cancel the relaxation's leftover stress, by linear elasticity. Forms are compared by the core's energy, with r²SCAN's elastic and fault energies in every method.", "known_errors": "This kind of calculation missed its check against measurements. Only 4 of 11 HSE06 level depths were within a factor of 1.5 (median error 61%), and those of partials in CdTe, ZnSe and GaN, which charge each other in these cells, were 680–850% too deep. r²SCAN matched 9 of 11 imaged forms, no better than guessing, missing AlN's edge and GaN's mixed core. Two spacings in CdTe were 1% and 11% too wide. Energies and bond lengths are unchecked. For the lowest forms of 12 partials and Lomer dislocations, a cell with 1.8 times the atoms changed the core's energy by 0.005 eV/Å (2%) on average, and the array's HSE06 gap by 0.05 eV (5%). Split and metallic cores can change several times as much. In 19 random cases, twice as many leaps from another seed found a lower form twice, by up to 0.015 eV/Å (4%), and once missed the first search's, by 0.07 eV/Å (12%). In 58 tests of r²SCAN, PBEsol and RPBE on small cells, these settings gave forces within 0.5% of those at 600 eV with the default cores.", "doubts": ["Some of these results are doubtful; see the notes after them."], "excess_energy_eV_per_ang": {"r²SCAN": 0.342, "HSE06": 0.361, "dielectric-dependent r²SCAN hybrid": 0.362}, "agreement": "They span 0.020 eV/Å, or 6% of their mean size.", "in_r²SCAN": {"core_energy_eV_per_ang": 0.182, "elastic_energy_eV_per_ang": 0.154, "prefactor_K_eV_per_ang": 0.078, "fault_energy_mJ_per_m2": 9, "excess_volume_ang3_per_ang": 0.0, "crystal": {"lattice_ang": {"a": 6.558}, "stiffness_GPa": {"C11": 52, "C12": 35, "C44": 20}}}, "forms": {"energy_over_r²SCAN's_lowest_form_eV_per_ang": {"Te core: glide set, unreconstructed; Cd core: a bonding that the learned potential proposed, split or spread over 8 Å": {"r²SCAN": 0.0, "HSE06": 0.0, "dielectric-dependent r²SCAN hybrid": 0.0}, "Te core: glide set, unreconstructed; Cd core: another bonding, which relaxed from the start 'glide set, with the single-period reconstruction'": {"r²SCAN": 0.0, "HSE06": 0.014, "dielectric-dependent r²SCAN hybrid": 0.007}, "Te core: glide set, unreconstructed; Cd core: another bonding, which relaxed from the start 'glide set, with the double-period reconstruction', split or spread over 7 Å": {"r²SCAN": 0.003, "HSE06": 0.015, "dielectric-dependent r²SCAN hybrid": 0.009}, "glide set, unreconstructed": {"r²SCAN": 0.004, "HSE06": 0.005, "dielectric-dependent r²SCAN hybrid": 0.005}}, "agreement": "No method puts another form more than 0.005 eV/Å below r²SCAN's lowest.", "caution": "Some of these results are doubtful; see the notes after them.", "notes_on_the_results": {"caution": ["The forms' two cores ended from 21 to 27 Å apart along x. The elastic term makes up for that only roughly: one 60° core of Si differed by 0.06 eV/Å (18%) between 17 and 21 Å."]}}, "Kohn_Sham_levels": {"about": "In eV above the perfect crystal's valence edge, as the potential at the atoms farthest from the cores places it, and at the mesh's k-points. They include the shifts from the array's strain and its fault. Where has_gap is false, bands overlap or are partly filled. bands has up to four filled and four empty ones that reach into the gap (in a magnetic cell each is one spin's), each as its lowest and highest level, its filling, and at its end nearest mid-gap its shares within 2.3 bonds of the Te core and the Cd core (where an even spread gives 0.11).", "r²SCAN": {"crystal's_gap": 1.17, "highest_filled_level": 0.67, "lowest_empty_level": 0.66, "has_gap": false, "sum_of_the_moments'_sizes_muB": 1.84}, "HSE06": {"crystal's_gap": 1.52, "highest_filled_level": 0.82, "lowest_empty_level": 0.9, "has_gap": true, "sum_of_the_moments'_sizes_muB": 1.84, "bands": [[0.15, 0.37, 1.0, 0.87, 0.0], [0.37, 0.42, 1.0, 0.0, 0.88], [0.43, 0.82, 1.0, 0.96, 0.0], [0.48, 0.59, 1.0, 0.9, 0.0], [0.9, 1.03, 0.0, 0.84, 0.0], [1.17, 1.35, 0.0, 0.01, 0.72]]}, "dielectric-dependent r²SCAN hybrid": {"crystal's_gap": 1.82, "highest_filled_level": 0.84, "lowest_empty_level": 1.14, "has_gap": true, "sum_of_the_moments'_sizes_muB": 1.85}}, "structure_in_r²SCAN": {"about": "z is along the line, and y normal to {111}. The atoms nearest to a core are given as element, x, y and z in Å from its middle, and Löwdin charge in e (less the cell's mean). Atoms count as bonded within 1.2 times the crystal's bond, and like ones that share no unlike neighbour within 1.22 times their covalent radii's sum and 1.4 bonds (1.5 if both lack a neighbour). A core is named after the element of most of its oddly bonded atoms.", "cell_ang": [[22.74, -22.79, 0.03], [25.29, 22.79, 0.04], [0.0, 0.0, 9.27]], "Te core": {"period_ang": 4.64, "in_9.27_ang_of_line": {"rings_of_3_4_5_or_7_atoms": {}, "atoms_without_their_four_usual_neighbours": {"Te bonded to 3 Cd": 4}}, "shortest_and_longest_bonds_ang": {"Cd–Te": [2.78, 2.93]}, "least_and_greatest_bond_angle_deg": [98, 121], "least_and_greatest_Voronoi_volume_percent_over_the_crystal's": [-3.0, 4.4], "electron's_potential_energy_around_it_over_the_far_atoms'_eV": 0.2, "atoms": ["Te -1.24 -0.18 4.64 -0.94", "Te -1.24 -0.18 9.27 -0.93", "Te 1.77 -0.20 2.32 -0.94", "Te 1.77 -0.20 6.96 -0.94", "Cd -2.48 0.74 2.32 1.07", "Cd -2.49 0.74 6.95 1.07", "Cd 2.99 0.71 4.64 1.08", "Cd 3.00 0.71 0.00 1.08", "Cd -1.66 -2.92 0.00 1.08", "Cd -1.66 -2.92 4.64 1.08", "Cd 2.15 -2.95 6.96 1.08", "Cd 2.15 -2.95 2.32 1.08", "Te -0.46 -4.03 6.96 -1.10", "Te -0.46 -4.03 2.32 -1.10", "Te -1.92 3.60 6.95 -1.07", "Te -1.92 3.60 2.32 -1.07", "Te 2.34 3.56 4.64 -1.07", "Te 2.34 3.56 9.27 -1.07", "Cd 0.87 4.38 6.96 1.08", "Cd 0.88 4.38 2.32 1.08", "Te -5.24 -0.09 2.32 -1.06", "Te -5.25 -0.09 6.96 -1.06", "Te 3.43 -3.99 4.64 -1.08", "Te 3.43 -3.99 0.00 -1.08"]}, "Cd core": {"period_ang": 9.27, "in_9.27_ang_of_line": {"rings_of_3_4_5_or_7_atoms": {"5": 2, "7": 4}, "atoms_without_their_four_usual_neighbours": {"Cd bonded to 1 Cd and 3 Te": 2, "Cd bonded to 3 Te": 2}}, "shortest_and_longest_bonds_ang": {"Cd–Te": [2.75, 2.94], "Cd–Cd": [2.92, 2.92]}, "least_and_greatest_bond_angle_deg": [85, 139], "least_and_greatest_Voronoi_volume_percent_over_the_crystal's": [-5.1, 17.0], "electron's_potential_energy_around_it_over_the_far_atoms'_eV": -0.2, "atoms": ["Cd 0.78 0.25 6.80 1.03", "Te 0.04 -1.07 9.12 -1.05", "Cd 1.65 0.29 1.77 0.86", "Te 1.43 -0.96 4.41 -1.09", "Cd -2.59 0.12 0.00 1.08", "Te 0.77 2.93 2.30 -1.10", "Te 0.77 3.00 6.99 -1.09", "Cd -3.26 0.29 4.61 1.03", "Cd 0.98 -3.81 4.62 1.08", "Te -3.82 -1.01 6.98 -1.08", "Cd -0.45 3.94 4.63 1.09", "Te -3.83 -1.03 2.27 -1.08", "Cd 0.71 -3.93 9.24 1.07", "Cd -0.52 4.00 0.04 1.09", "Cd 4.18 -0.05 4.76 1.07", "Cd 4.19 0.19 0.34 0.90", "Te -3.10 2.89 0.00 -1.08", "Te -3.13 3.03 4.64 -1.08", "Te -1.80 -4.64 4.65 -1.07", "Cd -3.34 -3.88 6.93 1.08", "Cd -3.34 -3.90 2.37 1.08", "Te -1.99 -4.80 0.01 -1.07", "Te 2.26 -4.71 2.24 -1.07", "Cd 3.39 3.98 2.36 1.09", "Te 2.26 -4.71 6.99 -1.07", "Cd 3.48 3.91 6.96 1.09", "Te 5.27 -0.95 7.21 -1.08", "Te 4.59 2.78 4.64 -1.09"]}}, "notes_on_the_results": {"doubts": ["In r²SCAN this cell has little or no gap, so its energy and structure may depend on the few k-points along the line, and a hybrid's gap or moments there can be false.", "A core is split or spread over 7 Å, so its parts lie nearer to the other dislocation than its middle does, and its energy depends on this cell more than a compact one's.", "In HSE06 the lowest form's Te core, which has taken electrons from the Cd core, narrows the gap by 1.1 eV, about 840% more than the 0.119 eV from luminescence (Hildebrandt et al., 1997)."]}, "run_times": ["r²SCAN relaxations of a clean dipole's atoms and cell, in the DFT code, 2 runs (288 atoms): 58 to 490 s each on one H200.", "r²SCAN single point of a clean dipole, with a search for lower electronic states, in the DFT code (288 atoms): 130 s on one H100.", "HSE06 single point of a clean dipole, with a search for lower electronic states, in the DFT code (288 atoms): 101 s on one H100.", "dielectric-dependent r²SCAN hybrid single point of a clean dipole, with a search for lower electronic states, in the DFT code (288 atoms): 147 s on one H200.", "r²SCAN relaxations of the stacking fault alone, in the DFT code (12 atoms): 113 s on 8 vCPUs (AMD EPYC).", "a search for other forms of the cores, with the learned potential PET-MAD, 2 runs (288 atoms): 335 to 537 s each on 16 vCPUs (AMD EPYC, Intel Xeon).", "r²SCAN single point of the perfect supercell, with a search for lower electronic states, in the DFT code (288 atoms): 30 s on one H200.", "HSE06 single point of the perfect supercell, with a search for lower electronic states, in the DFT code (288 atoms): 41 s on one H200.", "dielectric-dependent r²SCAN hybrid single point of the perfect supercell, with a search for lower electronic states, in the DFT code (288 atoms): 60 s on one H200.", "r²SCAN relaxations of a clean dipole's atoms and cell, in the DFT code, 2 runs (288 atoms): 74 to 76 s each on one H100."]}